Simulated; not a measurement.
{"formula": "Hf5Co4", "space_group": "C2/m", "property": "optical response and colour of a metal", "method": {"name": "r²SCAN", "program": "dft", "known_error": "In our tests on 21 metals, its reflectance near 633 nm missed the measured one by 4 percentage points in the median, but by 19 to 28 in copper, TiN and AuAl₂, and in an earlier test by 38 in VN."}, "notes": ["The spectrum is that of independent particles, without local fields or spin–orbit coupling. The free electrons' damping isn't calculated, but taken as 0.1 eV. The transitions between bands are smeared by 0.1 eV, and their lifetimes, which would smooth peaks and dips, are left out.", "A reflectance is a flat surface's at normal incidence, and the colour is that of its mirror reflection in daylight. They and ε are means over polarisations. The film is free-standing and has that mean ε, and the sunlight is AM1.5G. The sphere is far smaller than the wavelength, and a value for a range is a mean over photon energy.", "The lowest plasmon is taken as the first energy at which ε₁ rises through zero with an ε₂ under 2, or under 5 if that zero is sharp. The strongest peak of energy loss can lie far higher. Over 8 eV ε₁ often grazes zero, so the plasmon can be many eV wide, and another zero could have counted. Its energy hasn't been tested against measurement.", "The remaining notes are on the crystal's structure and ground state.", "r²SCAN puts the magnetic metals Cr, Fe and Co too low in energy beside many of their compounds, so one that has been made can seem unstable, most of all where that element is among its competing phases."], "structure": {"cell": {"a": 9.278, "b": 4.095, "c": 8.416, "beta": 111.58}, "sites": [["Hf", "2a", 0, 0, 0], ["Hf", "4i", 0.1126, 0, 0.4004], ["Hf", "4i", 0.2445, 0, 0.8207], ["Co", "4i", 0.3811, 0, 0.3822], ["Co", "4i", 0.4494, 0, 0.1457]], "relaxed_in": "r²SCAN", "starting_structure": "a calculated one from the Alexandria database"}, "values": {"unscreened_plasma_energy_of_free_electrons_eV": 3.11, "least_unscreened_plasma_energy_over_polarisations_eV": 2.63, "polarisation_of_plasmon_and_onset": "in the direction in which the crystal conducts best", "lowest_plasmon_eV": 16.99, "interband_onset_eV": null, "reflectance_percent": {"450 nm": 55, "550 nm": 59, "633 nm": 58, "650 nm": 58}, "permittivity_at_633_nm": {"ε1": -0.1, "ε2": 26}, "interband_ε2": {"0.5 eV": 85, "0.75 eV": 51, "1 eV": 39, "1.25 eV": 36, "1.5 eV": 32, "2 eV": 26, "3 eV": 15, "5 eV": 9.6}, "plasmonic_quality_−ε1/ε2_at_633_nm": 0.0, "colour_CIELAB": {"L*": 81, "a*": -1, "b*": 3, "C*": 3}, "sunlight_absorbed_by_an_opaque_piece_percent": 40, "daylight_through_a_10_nm_film_percent": 18, "width_of_hyperbolic_range_eV": 0.0, "absorption_of_a_small_sphere_in_water_um2_per_um3": {"400 to 700 nm": 13, "700 to 1350 nm": 4.2}, "mean_interband_ε2_from_800_to_2500_nm": 45}, "ground_state": {"method": "r²SCAN", "program": "dft", "energy_above_hull_meV_per_atom": 176, "magnetic_order": "none"}, "notes_on_the_results": {"notes": ["The free electrons' plasma energy is 3.11 eV (3.7 along b, 2.9 at 18° from a and 2.6 at 40° from c). The plasmon is given for light polarised in the direction in which the crystal conducts best. That polarisation's ε₁ first rises through zero at 0.91 eV, but with an ε₂ of 32 that is too damped to count as a plasmon. The lowest zero that is sharp, or has little loss, is the plasmon at 16.99 eV.", "For light polarised in the direction in which the crystal conducts best, the ε₂ of the transitions between bands is already over 1 at 0.3 eV, the lowest energy that is looked at, so no onset is given. A clear window, in which it stays under 1 just above the plasmon, is looked for only where the plasmon lies under 5 eV.", "At 633 nm, by axis, ε is −2.8 + 28i at 9° from c, 0.52 + 25i nearly perpendicular to the bc plane and 2.0 + 25i along b. Depending on the polarisation, the reflectance runs from 56 to 61%, a contrast of 5 points.", "The absorption of a small sphere of it in water has no strong, clear peak between 0.5 and 5 eV, but rises to 55 μm² per μm³ by 5 eV. The sphere's plasmon needs ε₁ near −3.5 and a small ε₂.", "From 0.49 eV to 2.20 eV, ε₁ is negative for one polarisation and positive for another. But to count as hyperbolic it has to be larger in size than ε₂ in both, and no such range is 0.05 eV wide. Within that stretch it comes nearest at 1.72 eV, where ε is −3.9 + 29i at 15° from a and 3.3 + 27i along b."]}, "run_times": {"this_property": ["r²SCAN single point with independent-particle optics (9 atoms, 480 k-points, 240-point k-mesh for the optics, 190 bands, k·p interpolation between the k-points): 2.0 min on 16 vCPUs (Intel Xeon)."]}}